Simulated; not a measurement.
{"formula": "Ba5CaGa4", "space_group": "C2/m", "property": "electric field gradients and quadrupole couplings", "method": {"name": "r²SCAN", "program": "dft", "known_error": "These runs use the DFT code's usual PAW data, as the ground state did."}, "notes": ["The gradients are for atoms at rest. Vzz is the tensor's principal value of largest size. A coupling is the size of eQVzz/h, for the isotope's tabulated quadrupole moment Q (Stone, IAEA, INDC(NDS)-0833, 2021). A site's number counts its element's sites in the structure's order.", "The gradients are those of the magnetic state, whose order, uneven filling of the orbitals or slight distortion can give a site a gradient or an asymmetry that the structure's symmetry forbids. Where it makes a site's atoms differ, the largest is given. An NQR line leaves out the hyperfine field of that order, which would split it."], "caution": "Some of these results are doubtful; see the notes after them.", "values": {"sites": {"Ba1": {"Vzz_1e21_V_per_m2": -12.7, "asymmetry": 0.98, "isotope": "137Ba", "quadrupole_coupling_size_MHz": 72.7, "highest_NQR_line_MHz": 41.7}, "Ba2": {"Vzz_1e21_V_per_m2": 9.15, "asymmetry": 0.48, "isotope": "137Ba", "quadrupole_coupling_size_MHz": 52.2, "highest_NQR_line_MHz": 27.1}, "Ba3": {"Vzz_1e21_V_per_m2": 5.59, "asymmetry": 0.74, "isotope": "137Ba", "quadrupole_coupling_size_MHz": 31.9, "highest_NQR_line_MHz": 17.3}, "Ca": {"Vzz_1e21_V_per_m2": 6.06, "asymmetry": 0.42, "isotope": "43Ca", "quadrupole_coupling_size_MHz": 5.97, "highest_NQR_line_MHz": 1.26}, "Ga1": {"Vzz_1e21_V_per_m2": -3.34, "asymmetry": 0.41, "Vzz_axis": "at 80° to its shortest bond (to Ga)", "isotope": "69Ga", "quadrupole_coupling_size_MHz": 13.8, "highest_NQR_line_MHz": 7.09}, "Ga2": {"Vzz_1e21_V_per_m2": 2.23, "asymmetry": 0.79, "Vzz_axis": "along c", "isotope": "69Ga", "quadrupole_coupling_size_MHz": 9.2, "highest_NQR_line_MHz": 5.06}}}, "structure": {"cell": {"a": 21.5, "b": 4.55, "c": 8.964, "beta": 112.12}, "sites": [["Ba", "2a", 0, 0, 0], ["Ba", "4i", 0.3085, 0, 0.8994], ["Ba", "4i", 0.3543, 0, 0.4665], ["Ca", "2c", 0, 0, 0.5], ["Ga", "4i", 0.124, 0, 0.8106], ["Ga", "4i", 0.4541, 0, 0.2418]], "relaxed_in": "r²SCAN", "starting_structure": "a calculated one from the Alexandria database"}, "ground_state": {"method": "r²SCAN", "program": "dft", "energy_above_hull_meV_per_atom": null, "magnetic_order": "antiferromagnetic"}, "notes_on_the_results": {"notes": ["At Ba1, Ba2, Ba3 and Ca, a coarser mesh of k-points may change the gradient by up to a quarter, or by 0.04 × 10²¹ V/m² where it is small.", "Where the asymmetry is near 1, Vzz's sign and axis say little.", "The remaining notes are on the crystal's structure and ground state.", "Only some starts reach its moments, and DFT often gives such a metal moments that the real one lacks, so this one's may not be real.", "We don't give the energy above the hull, which is in doubt."]}, "run_times": {"this_property": ["r²SCAN single point with electric field gradients (10 atoms, 1,080 k-points, spin-polarised): 14 min on 16 vCPUs (Intel Xeon).", "r²SCAN single point with electric field gradients on a coarser k-mesh as a check (10 atoms, 525 k-points, spin-polarised): 3.9 min on 16 vCPUs (Intel Xeon).", "Together these used 4.7 vCPU-hours."]}}